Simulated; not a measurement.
{"formula": "PdAu2Ga8", "space_group": "C2/m", "property": "electric field gradients and quadrupole couplings", "method": {"name": "r²SCAN", "program": "our DFT code", "known_error": "These runs use's own PAW data, which differ from the ground state's."}, "notes": ["The gradients are for atoms at rest. Vzz is the tensor's principal value of largest size. A coupling is the size of eQVzz/h, for the isotope's tabulated quadrupole moment Q (Stone, IAEA, INDC(NDS)-0833, 2021). A site's number counts its element's sites in the structure's order.", "Spin–orbit coupling is left out, which can move the gradients at and beside Au. In our tests it moved some heavy elements' by next to nothing, and Bi's in Bi₂Se₃ by over half."], "caution": "Some of these results are doubtful; see the notes after them.", "structure": {"cell": {"a": 19.138, "b": 3.887, "c": 5.408, "beta": 104.1}, "sites": [["Pd", "2a", 0, 0, 0], ["Au", "4i", 0.3271, 0, 0.3224], ["Ga", "4i", 0.0981, 0, 0.4089], ["Ga", "4i", 0.1378, 0, 0.9709], ["Ga", "4i", 0.2774, 0, 0.7397], ["Ga", "4i", 0.4708, 0, 0.2648]], "relaxed_in": "r²SCAN", "starting_structure": "a calculated one from the Alexandria database"}, "values": {"sites": {"Pd": {"Vzz_1e21_V_per_m2": -1.18, "asymmetry": 0.34, "isotope": "105Pd", "quadrupole_coupling_size_MHz": 18.9, "highest_NQR_line_MHz": 5.54}, "Au": {"Vzz_1e21_V_per_m2": 6.35, "asymmetry": 0.99, "isotope": "197Au", "quadrupole_coupling_size_MHz": 84.0, "highest_NQR_line_MHz": 48.4}, "Ga1": {"Vzz_1e21_V_per_m2": -7.64, "asymmetry": 0.57, "isotope": "69Ga", "quadrupole_coupling_size_MHz": 31.6, "highest_NQR_line_MHz": 16.6}, "Ga2": {"Vzz_1e21_V_per_m2": -0.82, "asymmetry": 0.78, "isotope": "69Ga", "quadrupole_coupling_size_MHz": 3.4, "highest_NQR_line_MHz": 1.86}, "Ga3": {"Vzz_1e21_V_per_m2": 1.87, "asymmetry": 0.5, "isotope": "69Ga", "quadrupole_coupling_size_MHz": 7.72, "highest_NQR_line_MHz": 4.01}, "Ga4": {"Vzz_1e21_V_per_m2": 6.0, "asymmetry": 0.74, "isotope": "69Ga", "quadrupole_coupling_size_MHz": 24.8, "highest_NQR_line_MHz": 13.5}}}, "ground_state": {"method": "r²SCAN", "program": "our DFT code", "energy_above_hull_meV_per_atom": 93, "magnetic_order": "none"}, "notes_on_the_results": {"notes": ["At Au, a coarser mesh of k-points changes the gradient by 5%.", "By Löwdin's projections in our DFT code, Au's d orbitals hold 9.51 electrons, and dxy + dx²−y² − (dxz + dyz)/2 − dz² is −0.04, with z along the axis of Vzz. These counts move charge from anions to cations, so they compare only between sites with like neighbours, and to about 0.03 electron. A positive imbalance makes Vzz more positive, but uneven p orbitals, which aren't counted, often outweigh it.", "The gradient at Pd is what is left of large parts that cancel. In our repeats of gradients over 0.3 × 10²¹ V/m² that passed our other checks, our DFT code's and VASP's sizes differed by over a quarter at 3 of 36 sites of Pd.", "The gradient at Au is less sure than the known error says. Those of linear gold(I) were 11 to 38% too small, and those of square-planar gold(III) up to 1.9 mm/s off, most of all where the measured one is near zero.", "At Pd, Ga1, Ga2, Ga3 and Ga4, a coarser mesh of k-points may change the gradient by up to a quarter, or by 0.04 × 10²¹ V/m² where it is small.", "Where the asymmetry is near 1, Vzz's sign and axis say little."]}, "run_times": {"this_property": ["Our DFT code, r²SCAN single point with electric field gradients (11 atoms, 960 k-points): 82 s on 4 vCPUs (Intel Xeon).", "Our DFT code, r²SCAN single point with electric field gradients on a coarser k-mesh as a check (11 atoms, 480 k-points): 40 s on 4 vCPUs (Intel Xeon).", "Our DFT code, r²SCAN single point (11 atoms, 480 k-points): 10 s on 16 vCPUs (AMD EPYC).", "Together these used 11 vCPU-minutes."]}}